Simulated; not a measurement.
{"formula": "C6H14CuO8", "space_group": "P2_1/c", "property": "band gap", "method": {"name": "HSE06, without phonons or spin–orbit coupling", "program": "dft", "known_error": "In our tests on nine magnetic oxides of copper, HSE06's gap was always wider than the measured one, by 1.4 eV on average."}, "notes": ["Excitations within a partly filled d shell can absorb light far below this gap.", "Coordinates of k are in the reciprocal axes of the conventional cell.", "The remaining notes are on the crystal's structure and ground state.", "r²SCAN binds monovalent Cu in oxides too weakly against divalent Cu and the metal, by about 0.1 eV for each Cu atom in our test against measurement. So it makes Cu₂O unstable against CuO and Cu, though the real one is stable.", "r²SCAN+rVV10 can choose the wrong magnetic order, or give one to a crystal that really has none."], "caution": "The crystal's structure or ground state is in some doubt; see the notes after the results.", "structure": {"cell": {"a": 6.817, "b": 9.534, "c": 9.388, "beta": 130.49}, "sites": [["Cu", "2a", 0, 0, 0], ["H", "4e", 0.0642, 0.1019, 0.4329], ["H", "4e", 0.1357, 0.2103, 0.728], ["H", "4e", 0.2549, 0.5549, 0.0331], ["H", "4e", 0.301, 0.0505, 0.7777], ["H", "4e", 0.2861, 0.7176, 0.699], ["H", "4e", 0.3006, 0.6945, 0.5351], ["H", "4e", 0.3342, 0.0779, 0.4449], ["C", "4e", 0.1764, 0.0252, 0.4249], ["C", "4e", 0.1943, 0.1118, 0.8066], ["C", "4e", 0.3743, 0.1446, 0.0141], ["O", "4e", 0.0211, 0.5366, 0.7439], ["O", "4e", 0.1943, 0.6814, 0.5712], ["O", "4e", 0.314, 0.1084, 0.111], ["O", "4e", 0.4198, 0.7078, 0.4182]], "relaxed_in": "r²SCAN+rVV10", "starting_structure": "a measured one from the Crystallography Open Database"}, "values": {"band_gap_eV": 4.4, "gap_type": "direct", "valence_top_at": "zone-boundary point k = (0.5, 0, 0)", "conduction_bottom_at": "zone-boundary point k = (0.5, 0, 0)", "least_direct_gap_eV": 4.4, "sizes_of_the_largest_moments_within_atomic_spheres_μB": {"Cu": 0.79}}, "ground_state": {"method": "r²SCAN+rVV10", "program": "dft", "energy_above_hull_meV_per_atom": 179, "band_gap_eV": 1.39, "magnetic_order": "ferromagnetic", "kind_of_order_is_decided_in_this_method": false}, "notes_on_the_results": {"notes": ["Both edges belong to the minority spin.", "The remaining notes are on the crystal's structure and ground state.", "Its volume ends 8% smaller than in the measured structure from which it began. The calculation leaves out thermal and zero-point expansion.", "The magnetic order is undecided, since the lowest states are too close to rank with confidence.", "The gap depends on the order: in r²SCAN+rVV10 and on the same k-points, another state, with opposed spins and no net moment, has a gap that is 0.12 eV wider."]}, "run_times": {"this_property": ["HSE06 single point with band energies (58 atoms, 20 k-points, bands at 6 k-points, spin-polarised): 2.0 min on 16 vCPUs (Intel Xeon)."]}}